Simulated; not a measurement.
{"molecule": "Fe(acac)2", "what": "The cross section and rate for the ionisation of bis(acetylacetonato)iron by electrons, with its polarisability, in the gas", "formula": "C10H14FeO4", "ligands": {"acac": "acetylacetonato"}, "about": "Each species is calculated as one molecule in vacuum, in its lowest form found. Molecules are chosen to fill series, and some have never been made.", "series": ["The ions of M(acac)2, in the gas", "The ions of FeX2, in the gas", "The ions of Fe(acac)ₙ, in the gas"], "method": {"structure": "The lowest form found of the neutral, a quintet, from starts that the learned potential OrbMol-v2 proposed. It was relaxed in ωB97X-D3(BJ), in PySCF.", "cross_section": "The binary-encounter-Bethe (BEB) model of Kim and Rudd (Phys. Rev. A 50, 3954), a formula with no fitted constant, on the binding and kinetic energies of Hartree–Fock orbitals from PySCF 2.15.1. Those are in def2-TZVP. The level with the largest share (96%) of the orbital that ωB97X-D3(BJ)'s ion lacks is moved to ωB97M-V's vertical ionisation energy, as is any that lies above that, and the others keep Hartree–Fock's energies, which are often too deep. The rates depend strongly on those levels, so they're rougher than the peak. It's the total over all the ions that a collision gives, but leaves out excitation followed by autoionisation. Orbitals of like energies are listed together. Atoms beyond Ne have that basis uncontracted, and SBKJC core potentials, after Huo and Kim (Chem. Phys. Lett. 319, 576). Ionisation from those cores is left out.", "on_G₀W₀'s_levels": "The same sum, on ωB97X-D3(BJ)'s orbitals in that basis, with their binding energies from PySCF's G₀W₀ (density-fitted, by analytic continuation), and with no level moved. Each estimates a band of the photoelectron spectrum, without spin–orbit coupling, though beyond about 20 eV a real band often breaks up into satellites. Levels that DFT puts deeper than 40 eV only keep DFT's energies, and are marked so. A level's make-up is Löwdin's, in the free atoms' orbitals. Each spin has levels of its own, which only roughly stand for the ion's multiplets.", "dipole_and_polarisability": "ωB97M-V without its VV10 term, in PySCF, with all electrons in x2c-TZVPPall and diffuse functions. The polarisability is the electronic part alone, from the dipole in small static fields."}, "checks_against_measurements": ["On 1 measured peak cross section of a transition metal's compound, BEB on Hartree–Fock's levels is off by 0.30 Å² (2.0%), but that is too few to judge. BEB on G₀W₀'s levels is off by 9.7%.", "The rates, and the cross sections away from the peak, aren't checked.", "On 23 measured first photoelectron bands of transition metals' compounds (mostly closed shells), G₀W₀ is off by a mean of 0.25 eV (2.6%) and at most 0.7 eV, which passes the limit of 5% that was set beforehand. Their deeper levels aren't checked.", "On 16 measured polarisabilities (of hydrides, halides, three metallocenes and OsO4), ωB97M-V is off by a mean of 0.31 Å³ (3.6%), which passes the limit of 6% that was set beforehand, as do its trends. It had no case like this one, so this counts as unchecked."], "vertical_ionisation_energy_eV": {"ωB97M-V": 7.27, "PBE0-D3(BJ)": 7.02, "r²SCAN-D4": 6.72, "B2GP-PLYP-D3(BJ)": 7.27}, "Hartree–Fock_orbitals_[binding_eV,kinetic_eV,electrons]": [[9.0, 38.7, 4], [10.2, 166.9, 1, "moved to the ionisation energy"], [11.0, 76.0, 2], [11.5, 59.8, 2], [12.6, 70.0, 1], [12.7, 57.4, 2], [12.9, 55.1, 1], [13.0, 94.0, 1], [13.5, 49.2, 2], [14.0, 55.9, 3], [14.1, 39.2, 2], [14.4, 101.6, 1], [14.6, 40.0, 2], [14.7, 33.6, 2], [15.2, 29.7, 4], [15.2, 42.4, 3], [15.3, 113.6, 1], [16.0, 30.6, 3], [16.1, 86.8, 2], [16.2, 46.7, 4], [16.3, 77.9, 1], [16.3, 114.9, 1], [16.5, 31.1, 2], [16.8, 65.3, 2], [16.8, 134.9, 1], [17.9, 36.9, 3], [18.3, 49.8, 2], [18.5, 86.6, 1], [19.3, 91.8, 2], [19.6, 53.8, 1], [20.1, 51.5, 2], [20.1, 67.1, 1], [21.8, 49.0, 4], [25.9, 37.7, 4], [27.4, 40.1, 4], [28.7, 44.6, 4], [37.2, 70.1, 8], [65.7, 101.9, 1], [67.4, 102.3, 2], [78.8, 104.9, 2], [80.9, 105.9, 1], [108.3, 55.6, 1], [118.9, 56.7, 1], [306.5, 435.9, 20], [558.8, 794.4, 8]], "BEB_cross_section_Å²": {"8 eV": 0.0268, "10 eV": 0.409, "12 eV": 1.19, "15 eV": 2.95, "20 eV": 8.37, "30 eV": 17.6, "50 eV": 26.5, "70 eV": 29.3, "100 eV": 29.6, "200 eV": 24.9, "500 eV": 15.4, "1000 eV": 9.51}, "its_peak": {"eV": 87, "Å²": 29.7}, "BEB_rate_coefficient_for_Maxwellian_electrons_m³_per_s": {"kT = 2 eV": {"value": 6.7e-16, "with_the_methods'_highest_and_lowest_ionisation_energies": [6.7e-16, 7.2e-16]}, "kT = 3 eV": {"value": 4.9e-15, "with_the_methods'_highest_and_lowest_ionisation_energies": [4.9e-15, 5e-15]}, "kT = 5 eV": {"value": 3.2e-14, "with_the_methods'_highest_and_lowest_ionisation_energies": [3.2e-14, 3.2e-14]}, "kT = 10 eV": {"value": 1.8e-13, "with_the_methods'_highest_and_lowest_ionisation_energies": [1.8e-13, 1.8e-13]}}, "on_G₀W₀'s_levels": {"G₀W₀_levels_[binding_eV,kinetic_eV,electrons,make-up]": [[7.1, 169.8, 1, "89% Fe 3d"], [8.4, 71.8, 2, "46% C 2p, 41% O 2p"], [8.6, 42.2, 2, "60% C 2p, 34% O 2p"], [9.2, 80.3, 2, "51% O 2p, 32% C 2p"], [9.9, 64.8, 2, "62% O 2p, 29% C 2p"], [9.9, 170.4, 1, "78% Fe 3d"], [10.4, 108.2, 1, "55% O 2p, 26% Fe 3d"], [10.6, 131.1, 1, "50% Fe 3d, 35% O 2p"], [10.8, 59.3, 1, "74% O 2p"], [11.1, 111.0, 1, "47% O 2p, 32% Fe 3d"], [11.2, 58.6, 1, "66% O 2p"], [11.6, 120.9, 2, "44% Fe 3d, 30% C 2p"], [12.2, 49.9, 2, "59% O 2p, 29% C 2p"], [12.5, 53.0, 1, "53% O 2p, 26% C 2p"], [12.6, 141.7, 1, "66% Fe 3d"], [12.7, 67.3, 1, "43% O 2p, 24% C 2p"], [13.1, 40.9, 4, "44% C 2p, 30% O 2p"], [13.6, 35.7, 2, "57% C 2p, 31% H 1s"], [13.7, 57.3, 2, "43% C 2p, 27% H 1s"], [13.9, 44.7, 2, "47% C 2p, 24% O 2p"], [14.1, 41.6, 1, "48% C 2p, 24% H 1s"], [14.1, 52.1, 1, "46% C 2p, 23% H 1s"], [14.2, 34.6, 2, "56% C 2p, 32% H 1s"], [14.3, 29.9, 2, "56% C 2p, 36% H 1s"], [14.5, 46.0, 4, "52% C 2p, 34% O 2p"], [14.9, 33.7, 1, "54% C 2p, 21% H 1s"], [15.0, 31.0, 5, "59% C 2p"], [15.2, 33.6, 2, "58% C 2p, 23% O 2p"], [16.1, 35.8, 3, "57% C 2p"], [16.2, 41.1, 1, "51% C 2p, 21% O 2p"], [16.3, 50.9, 2, "43% O 2p, 38% C 2p"], [16.6, 60.4, 2, "40% O 2p, 36% C 2p"], [17.5, 57.0, 2, "42% O 2p"], [17.8, 51.7, 2, "44% O 2p"], [19.2, 48.1, 4, "38% C 2p, 27% C 2s"], [22.5, 38.7, 4, "44% C 2s, 30% C 2p"], [23.8, 41.1, 4, "48% C 2s, 22% C 2p"], [24.5, 45.5, 4, "54% C 2s, 22% C 2p"], [31.3, 70.7, 8, "58% O 2s"], [60.4, 102.3, 3, "100% Fe 3p", "DFT's"], [65.5, 104.3, 2, "100% Fe 3p", "DFT's"], [67.0, 104.9, 1, "99% Fe 3p", "DFT's"], [96.0, 55.5, 1, "99% Fe 3s", "DFT's"], [101.2, 56.4, 1, "99% Fe 3s", "DFT's"], [280.4, 435.5, 20, "99% C 1s", "DFT's"], [522.7, 793.8, 8, "100% O 1s", "DFT's"]], "BEB_cross_section_Å²": {"8 eV": 0.0353, "10 eV": 0.598, "12 eV": 1.77, "15 eV": 4.58, "20 eV": 11.7, "30 eV": 22.6, "50 eV": 32.4, "70 eV": 35.1, "100 eV": 35.1, "200 eV": 29.1, "500 eV": 17.8, "1000 eV": 11.0}, "its_peak": {"eV": 83, "Å²": 35.4}, "BEB_rate_coefficient_for_Maxwellian_electrons_m³_per_s": {"kT = 2 eV": 1e-15, "kT = 3 eV": 7.1e-15, "kT = 5 eV": 4.4e-14, "kT = 10 eV": 2.3e-13}, "agreement": "Its first level, at 7.08 eV, is 3% below ωB97M-V's vertical ionisation energy. Its peak is 19% above that on Hartree–Fock's levels, and its rate at kT = 3 eV is 46% above theirs."}, "in_ωB97M-V": {"dipole_moment_D": 0.01, "mean_polarisability_Å³": 25.3}, "atoms_in_ωB97X-D3(BJ)_Å": "Fe 0.000 0.000 0.000; C 0.928 0.672 -4.124; C 1.119 0.631 -2.626; O 0.127 0.193 -1.960; C 2.338 1.064 -2.069; C 2.631 1.072 -0.692; C 3.979 1.560 -0.219; O 1.835 0.691 0.226; H 1.811 1.057 -4.652; H 0.057 1.305 -4.355; H 0.699 -0.343 -4.482; H 3.110 1.417 -2.753; H 3.831 2.403 0.474; H 4.472 0.755 0.348; H 4.629 1.876 -1.046; C -1.553 -3.441 2.016; C -1.429 -1.999 1.583; O -0.475 -1.750 0.778; C -2.341 -1.045 2.075; C -2.324 0.323 1.743; C -3.361 1.246 2.339; O -1.487 0.874 0.960; H -2.389 -3.604 2.709; H -1.686 -4.071 1.124; H -0.612 -3.751 2.497; H -3.114 -1.391 2.761; H -3.922 1.726 1.523; H -4.059 0.724 3.006; H -2.849 2.046 2.896", "run_times": ["ωB97X-D3(BJ) relaxations of a neutral species, with its vibrations, and its single points in four functionals and with spin–orbit coupling, and its ions at that structure, its Hartree–Fock orbitals and its dipole in small fields, in PySCF (29 atoms): 5,461 s on 16 vCPUs (Intel Xeon).", "ωB97X-D3(BJ) single points of a neutral and its cation, with the neutral's Hartree–Fock orbitals and G0W0 levels, in PySCF (29 atoms): 1,539 s on 32 vCPUs (AMD EPYC)."]}